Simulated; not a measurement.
{"formula": "Zr2MnPt", "space_group": "P4/mmm", "property": "relaxed structure and formation energy", "method": {"name": "r²SCAN", "program": "dft", "known_error": "On magnetic metals in our tests, it missed measured formation enthalpies by 0.08 eV per atom and volumes by 2% on average. Its competing phases and elements may have used any of our builds. Put on one zero, their energies agreed within 0.13 meV per atom in nine of ten, but about one magnetic run in fifty ended in another state."}, "notes": ["A learned potential took the relaxation's first steps, and DFT finished it. No distortion of lower symmetry was looked for, except any that an order of spins or orbitals brings, so the crystal may be unstable against one.", "The values with spin–orbit coupling rest on a further run, with no atom moved and the spins started along c. All the others leave it out.", "The hull is built from a list of measured and predicted phases of these elements, in the same method. Most of those were relaxed by a learned potential and then loosely by DFT, which in a few left the potential's cell as it was.", "In our tests the cohesive energies of 22 transition metals missed by 0.4 eV per atom on average, and a compound carries its elements' errors in proportion.", "The states at the Fermi level are averaged over about 0.1 eV.", "The formation energy is relative to ω-Zr (lower in r²SCAN than its usual form), antiferromagnetic δ-Mn (lower in r²SCAN than its usual form) and fcc Pt.", "Our list of phases has no other structure of this formula, so none was compared.", "r²SCAN can give a metal moments that are too large, or that the real one lacks, and can choose the wrong order."], "caution": "Some of these results are doubtful; see the notes after them.", "values": {"formation_energy_eV_per_atom": -0.559, "energy_above_hull_meV_per_atom": 116, "cohesive_energy_eV_per_atom": 5.63, "band_gap_eV": 0.0, "states_at_fermi_level_per_eV_per_atom": 0.74, "unenhanced_sommerfeld_coefficient_mJ_per_K2_per_mol_of_atoms": 1.75, "density_g_per_cm3": 9.66, "volume_Å3_per_atom": 18.59, "magnetic_order": "antiferromagnetic", "kind_of_order_is_decided_in_this_method": true, "net_moment_μB_per_formula_unit": 0.0, "formation_energy_with_spin_orbit_eV_per_atom": -0.553, "band_gap_with_spin_orbit_eV": 0.0, "states_at_fermi_level_with_spin_orbit_per_eV_per_atom": 0.71, "dimensions_of_bonding": 3, "is_polar": false, "nearest_neighbours_Å": {"Zr–Pt": 2.89, "Zr–Mn": 2.9}, "neighbours": {"Zr": "4 Pt at 2.89 Å, 4 Mn at 2.90 Å and 6 Zr (4 at 3.28, 1 at 3.44 and 1 at 3.48 Å)", "Mn": "8 Zr at 2.90 Å and 4 Mn at 3.28 Å", "Pt": "8 Zr at 2.89 Å and 4 Pt at 3.28 Å"}, "shortest_distances_of_other_pairs_Å": {"Mn–Pt": 3.46}, "lowest_mixture_of_other_formulas": [{"formula": "ZrMn2", "space_group": "P6_3/mmc", "share_of_atoms": 0.375, "formation_energy_eV_per_atom": -0.171, "structure_is_from": "the Materials Project"}, {"formula": "Zr2Pt", "space_group": "I4/mcm", "share_of_atoms": 0.375, "formation_energy_eV_per_atom": -0.825, "structure_is_by_analogy": true}, {"formula": "ZrPt", "space_group": "Cmcm", "share_of_atoms": 0.25, "formation_energy_eV_per_atom": -1.207, "structure_is_from": "the Materials Project"}], "energy_above_that_mixture_meV_per_atom": 116}, "structure": {"cell": {"a": 3.278, "c": 6.921}, "sites": [["Zr", "2g", 0, 0, 0.2515], ["Mn", "1c", 0.5, 0.5, 0], ["Pt", "1d", 0.5, 0.5, 0.5]], "relaxed_in": "r²SCAN", "before_relaxation": {"source": "a calculated one from the Alexandria database", "space_group": "P4/mmm", "cell": {"a": 3.269, "c": 6.57}, "sites": [["Zr", "2g", 0, 0, 0.2349], ["Mn", "1c", 0.5, 0.5, 0], ["Pt", "1d", 0.5, 0.5, 0.5]]}}, "notes_on_the_results": {"notes": ["Against the structure on which the magnetic orders were first compared, the lowest one's relaxation strains the crystal by up to 2.4%."]}, "run_times": {"relaxation_and_ground_state": ["The learned potential PET-OMat, first guess at the structure, which DFT may not use (4 atoms): 8 s on 4 vCPUs (AMD EPYC).", "r²SCAN single point, 2 runs (4 atoms, spin-polarised): 8 s (432 k-points, light settings) and 16 s (128 k-points) on 4 vCPUs.", "r²SCAN relaxation (4 atoms, 512 k-points, spin-polarised, 6 steps): 26 s on 4 vCPUs (Intel Xeon).", "r²SCAN relaxation, 3 runs (spin-polarised, 6 steps): from 18 s (4 atoms, 2,744 k-points) to 23 s (8 atoms, 256 k-points) on 16 vCPUs (Intel Xeon), summing to 63 s.", "r²SCAN single point, 10 runs (spin-polarised): from 4 s (4 atoms, 432 k-points, light settings) to 52 s (16 atoms, 128 k-points, light settings) on 4 vCPUs, summing to 2.6 min.", "r²SCAN single point with band energies (8 atoms, 576 k-points, bands at 162 k-points, spin-polarised): 22 s on 16 vCPUs (Intel Xeon).", "r²SCAN single point with density of states (8 atoms, 243 k-points, 1,944-point k-mesh for the density of states, spin-polarised): 13 s on 16 vCPUs (Intel Xeon).", "r²SCAN+SOC single point with density of states (8 atoms, 243 k-points, 1,944-point k-mesh for the density of states): 76 s on 16 vCPUs (Intel Xeon).", "Together these used 61 vCPU-minutes."]}}